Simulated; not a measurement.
{"series": "Ions by the loss of CO from FeF(CO)ₙ, in the gas", "what_changes": "the number of CO ligands, n", "about": "These values are gathered from the members' own records, and the series may have further members that aren't given here. A pair of members is compared in the methods that have both. The methods disagree on it if two put it in opposite orders, each by more than any stated margin, and it's otherwise too close to tell if one is within that margin. Signs are counted likewise. A percentage is null where the mean size is within the margin. Agreement between methods doesn't show that they're right.", "quantities": [{"quantity": "the threshold at 0 K of dissociative ionisation, in eV", "methods_and_checks": ["A threshold is the least energy that an electron has to bring for the parts at rest, with no barrier or resonance calculated, and a negative one means that the step gives out energy. Single points in PySCF, in a triple-zeta basis with diffuse functions (quadruple zeta for CCSD(T)), on ωB97X-D3(BJ) structures, with a shared spin–orbit shift and, unless the value is vertical, zero-point energy. A member may never have been made. Each ion has the lowest form that any start reached. Other isomers weren't searched for, and may lie lower. The check that follows covers only the members that are marked as within it. On 16 measured thresholds of dissociative ionisation (of halomethanes, three hydrides and three carbonyls), ωB97M-V is off by a mean of 0.25 eV (2.1%), which passes the limit of 3% that was set beforehand, as do its trends."], "members": [{"member": "e⁻ + FeF(CO) → FeF⁺ + CO + 2 e⁻", "note": "In the reference determinant of B2GP-PLYP-D3(BJ), FeF(CO) is a mixture of spins (⟨S²⟩ is 4.07, against 3.75 for a pure quartet), which makes B2GP-PLYP-D3(BJ) less sure.", "ωB97M-V": 9.29, "PBE0-D3(BJ)": 9.63, "r²SCAN-D4": 10.16, "B2GP-PLYP-D3(BJ)": 9.69, "CCSD(T)": 9.46}, {"member": "e⁻ + FeF(CO)2 → FeF(CO)⁺ + CO + 2 e⁻", "note": "The methods disagree on the spin of FeF(CO)2: the doublet is lower in r²SCAN-D4 and B2GP-PLYP-D3(BJ), by up to 0.37 eV. The relaxed FeF(CO)2 is taken as the quartet in every method. In the reference determinant of CCSD(T), FeF(CO)2 is a mixture of spins (⟨S²⟩ is 4.07, against 3.75 for a pure quartet), which makes CCSD(T) and B2GP-PLYP-D3(BJ) less sure.", "ωB97M-V": 8.55, "PBE0-D3(BJ)": 8.91, "r²SCAN-D4": 9.54, "B2GP-PLYP-D3(BJ)": 8.46, "CCSD(T)": 8.6}, {"member": "e⁻ + FeF(CO)3 → FeF(CO)2⁺ + CO + 2 e⁻", "note": "The methods disagree on the spin of FeF(CO)3: the doublet is lower in r²SCAN-D4, by up to 0.13 eV. The relaxed FeF(CO)3 is taken as the quartet in every method. CCSD(T) is unsure, since its triples move it by 0.76 eV for this value. Its own record has more doubts.", "ωB97M-V": 8.18, "PBE0-D3(BJ)": 8.56, "r²SCAN-D4": 9.29, "B2GP-PLYP-D3(BJ)": 8.41, "CCSD(T)": 8.39}, {"member": "e⁻ + FeF(CO)4 → FeF(CO)3⁺ + CO + 2 e⁻", "note": "ωB97M-V lies 0.50 eV outside the other functionals' range for this value, so the main value is unsure. In smaller compounds of transition metals where it did so, CCSD(T) usually lay towards the others.", "ωB97M-V": 7.93, "PBE0-D3(BJ)": 8.43, "r²SCAN-D4": 9.55, "B2GP-PLYP-D3(BJ)": 9.08}], "agreement": {"margin": 0.05, "all methods": {"on_each_member's_sign": {"agree": 4, "disagree": 0}, "on_each_pair's_order": {"agree": 3, "disagree": 2, "too_close_to_tell": 1}}, "PBE0-D3(BJ) against ωB97M-V": {"on_each_member's_sign": {"agree": 4, "disagree": 0}, "on_each_pair's_order": {"agree": 6, "disagree": 0}, "mean_difference": 0.395, "mean_absolute_difference_as_percent_of_the_mean_size": 4.7, "mean_absolute_difference_in_changes_between_members_as_percent_of_their_mean_size": 11.2}, "r²SCAN-D4 against ωB97M-V": {"on_each_member's_sign": {"agree": 4, "disagree": 0}, "on_each_pair's_order": {"agree": 4, "disagree": 1, "too_close_to_tell": 1}, "mean_difference": 1.15, "mean_absolute_difference_as_percent_of_the_mean_size": 13.5, "mean_absolute_difference_in_changes_between_members_as_percent_of_their_mean_size": 53.3}, "B2GP-PLYP-D3(BJ) against ωB97M-V": {"on_each_member's_sign": {"agree": 4, "disagree": 0}, "on_each_pair's_order": {"agree": 3, "disagree": 2, "too_close_to_tell": 1}, "mean_difference": 0.423, "mean_absolute_difference_as_percent_of_the_mean_size": 5.5, "mean_absolute_difference_in_changes_between_members_as_percent_of_their_mean_size": 87.4}, "CCSD(T) against ωB97M-V": {"on_each_member's_sign": {"agree": 3, "disagree": 0}, "on_each_pair's_order": {"agree": 3, "disagree": 0}, "mean_difference": 0.143, "mean_absolute_difference_as_percent_of_the_mean_size": 1.7, "mean_absolute_difference_in_changes_between_members_as_percent_of_their_mean_size": 14.4}}}, {"quantity": "the threshold at 0 K of dissociative attachment, with the electron on what remains, in eV", "methods_and_checks": ["A threshold is the least energy that an electron has to bring for the parts at rest, with no barrier or resonance calculated, and a negative one means that the step gives out energy. Single points in PySCF, in a triple-zeta basis with diffuse functions (quadruple zeta for CCSD(T)), on ωB97X-D3(BJ) structures, with a shared spin–orbit shift and, unless the value is vertical, zero-point energy. A member may never have been made. Each ion has the lowest form that any start reached. Other isomers weren't searched for, and may lie lower. Thresholds of attachment aren't checked against measurements."], "members": [{"member": "e⁻ + FeF(CO) → FeF⁻ + CO", "note": "In the reference determinant of B2GP-PLYP-D3(BJ), FeF(CO) is a mixture of spins (⟨S²⟩ is 4.07, against 3.75 for a pure quartet), which makes B2GP-PLYP-D3(BJ) less sure.", "ωB97M-V": -0.32, "PBE0-D3(BJ)": 0.07, "r²SCAN-D4": 0.46, "B2GP-PLYP-D3(BJ)": 0.15, "CCSD(T)": -0.22}, {"member": "e⁻ + FeF(CO)2 → FeF(CO)⁻ + CO", "note": "The methods disagree on the spin of FeF(CO)2: the doublet is lower in r²SCAN-D4 and B2GP-PLYP-D3(BJ), by up to 0.37 eV. The relaxed FeF(CO)2 is taken as the quartet in every method. In the reference determinant of CCSD(T), FeF(CO)2 is a mixture of spins (⟨S²⟩ is 4.07, against 3.75 for a pure quartet), which makes CCSD(T) and B2GP-PLYP-D3(BJ) less sure. Its own record has more doubts.", "ωB97M-V": -0.52, "PBE0-D3(BJ)": -0.34, "r²SCAN-D4": -0.25, "B2GP-PLYP-D3(BJ)": -0.46, "CCSD(T)": -0.81}, {"member": "e⁻ + FeF(CO)3 → FeF(CO)2⁻ + CO", "note": "The methods disagree on the spin of FeF(CO)3: the doublet is lower in r²SCAN-D4, by up to 0.13 eV. The relaxed FeF(CO)3 is taken as the quartet in every method. In the reference determinant of B2GP-PLYP-D3(BJ), FeF(CO)3 is a mixture of spins (⟨S²⟩ is 4.19, against 3.75 for a pure quartet), which makes B2GP-PLYP-D3(BJ) less sure. Its own record has more doubts.", "ωB97M-V": -0.93, "PBE0-D3(BJ)": -1.03, "r²SCAN-D4": -1.2, "B2GP-PLYP-D3(BJ)": -0.69, "CCSD(T)": -1.1}, {"member": "e⁻ + FeF(CO)4 → FeF(CO)3⁻ + CO", "note": "The double hybrid lies 0.96 eV outside the other functionals' range for this value. Either side may be wrong, as where one determinant describes a species badly. In ωB97M-V, FeF(CO)3⁻ is a mixture of spins (⟨S²⟩ is 2.19, against 2.00 for a pure triplet), and no energy is corrected for that.", "ωB97M-V": -1.51, "PBE0-D3(BJ)": -1.67, "r²SCAN-D4": -1.69, "B2GP-PLYP-D3(BJ)": -0.55}], "agreement": {"margin": 0.05, "all methods": {"on_each_member's_sign": {"agree": 3, "disagree": 1}, "on_each_pair's_order": {"agree": 5, "disagree": 1}}, "PBE0-D3(BJ) against ωB97M-V": {"on_each_member's_sign": {"agree": 3, "disagree": 1}, "on_each_pair's_order": {"agree": 6, "disagree": 0}, "mean_difference": 0.0775, "mean_absolute_difference_as_percent_of_the_mean_size": 25.3, "mean_absolute_difference_in_changes_between_members_as_percent_of_their_mean_size": 48.5}, "r²SCAN-D4 against ωB97M-V": {"on_each_member's_sign": {"agree": 3, "disagree": 1}, "on_each_pair's_order": {"agree": 6, "disagree": 0}, "mean_difference": 0.15, "mean_absolute_difference_as_percent_of_the_mean_size": 45.7, "mean_absolute_difference_in_changes_between_members_as_percent_of_their_mean_size": 90.5}, "B2GP-PLYP-D3(BJ) against ωB97M-V": {"on_each_member's_sign": {"agree": 3, "disagree": 1}, "on_each_pair's_order": {"agree": 5, "disagree": 1}, "mean_difference": 0.432, "mean_absolute_difference_as_percent_of_the_mean_size": 52.7, "mean_absolute_difference_in_changes_between_members_as_percent_of_their_mean_size": 73.6}, "CCSD(T) against ωB97M-V": {"on_each_member's_sign": {"agree": 3, "disagree": 0}, "on_each_pair's_order": {"agree": 3, "disagree": 0}, "mean_difference": -0.12, "mean_absolute_difference_as_percent_of_the_mean_size": 31.6, "mean_absolute_difference_in_changes_between_members_as_percent_of_their_mean_size": 63.9}}}]}